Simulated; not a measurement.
{"formula": "KMnAlO4", "space_group": "P2/m", "property": "altermagnetism and spin splitting", "method": {"name": "r²SCAN+U (U = 1.7 eV on Mn)", "program": "dft", "known_error": "Its classing of a given order agreed with a second analysis for all 137 antiferromagnets in our tests, so it is as sure as the calculated order and structure."}, "notes": ["The remaining notes are on the crystal's structure and ground state.", "In our tests on oxides, the gap in r²SCAN with a U missed measured ones by 0.5 eV on average, and was about as often too wide as too narrow.", "r²SCAN+U can choose the wrong magnetic order, or give one to a crystal that really has none."], "structure": {"cell": {"a": 4.893, "b": 2.883, "c": 6.483, "beta": 105.81}, "sites": [["K", "1a", 0, 0, 0], ["Mn", "1f", 0, 0.5, 0.5], ["Al", "1g", 0.5, 0, 0.5], ["O", "2m", 0.2213, 0, 0.6571], ["O", "2n", 0.2774, 0.5, 0.3445]], "relaxed_in": "r²SCAN+U (U = 1.7 eV on Mn)", "starting_structure": "a calculated one, made by putting other elements into a structure from the Materials Project or the Crystallography Open Database and relaxing it with the learned potential PET-OMat"}, "values": {"is_altermagnet": false, "largest_spin_moment_within_a_sphere_μB": 2.66}, "ground_state": {"method": "r²SCAN+U", "program": "dft", "energy_above_hull_meV_per_atom": 10, "magnetic_order": "antiferromagnetic"}, "notes_on_the_results": {"notes": ["In the calculated order, spins are parallel out to 2.88 Å, and opposed in all of the Mn–Mn pairs at 4.89 Å and in all at 5.68 Å. The real crystal's pattern can be another.", "It isn't an altermagnet, since a translation takes one spin's atoms to the other's, which makes the two spins' bands the same at every k-point. None of the orders that were searched is one.", "The remaining notes are on the crystal's structure and ground state.", "The crystal's relaxation began in space group P-1 with 7 atoms in the primitive cell, and ended within 0.03 Å of the higher symmetry of space group P2/m."]}}